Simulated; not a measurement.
{"property": "capture of carriers at a defect's level", "host": "α-Al₂O₃", "formula": "Al2O3", "space_group": "R-3c", "defect": "Y on a site of Al next to Zr on a site of Al", "symbol": "Y_Al–Zr_Al", "level": "(+1/0)", "series": ["Capture at the levels of Y_Al–Zr_Al in α-Al₂O₃", "Capture at the (+1/0) level of Y_Al in α-Al₂O₃, alone and with a neighbouring defect", "Capture at the (+1/0) level of Zr_Al in α-Al₂O₃, alone and with a neighbouring defect"], "method": "Every value is calculated by DFT, and not measured, in our plane-wave PAW DFT code. Each is under its method's name: the screened hybrid HSE06; DD-r²SCAN, which is r²SCAN with a share of 1/ε∞ = 0.322 of unscreened exact exchange; the middle-range hybrid HISS; or plain r²SCAN, whose gap is too narrow. The cell has 190 sites, on r²SCAN's lattice, with one mean-value k-point and smooth cutoffs centred on 510 eV (HSE06 and HISS) and 540 eV (DD-r²SCAN and r²SCAN). Each charge's start came from a search of many sites, shapes and spins in r²SCAN and HSE06, on an earlier build. HSE06 relaxed those starts. To find two states that a downhill path joins, one charge's structure is then given the other charge and relaxed. Each method relaxed both states at those spins, and followed each along the line through the minima, with closed shells kept unpolarised. Lower electronic states were searched for at both minima's structures, and not at the other points. The points take a looser SCF tolerance than the default, which moved a test's energy by under 0.2 meV. Where the carrier leaves its orbital on the defect, the difference of the two curves is extended as a straight line. Levels have Kumagai and Oba's correction (Phys. Rev. B 89, 195205), and count from that method's own band edges. The ions beyond the cell are added, as a second vibration that a point charge displaces, to the relaxation energies, Huang–Rhys factors, light, barriers and cross-sections. Cross-sections follow Alkauskas, Yan and Van de Walle (Phys. Rev. B 90, 075202), on each method's anharmonic curves. All take HSE06's electron–phonon coupling with the bands within 26 meV of the edge, uncorrected for the cell's charge, and a point charge's Sommerfeld factor at HSE06's harmonic mean mass. That analysis is by our own code. There is no spin–orbit coupling, dispersion term, vibrational entropy or narrowing of the gap by vibrations.", "lab_check": {"result": "This kind missed most of the marks that were set before it was compared with measurements. Only its levels passed. The figures are HSE06's, mostly for Si, Ge and GaN, and no gate oxide or silicon nitride was checked.", "levels": "Passed in HSE06 and DD-r²SCAN, and missed in the other two. 55 of 57 were found, and missed by 0.13 eV on average (10% of the gap), and by up to 0.67. DD-r²SCAN's missed by 0.13, HISS's by 0.18 and r²SCAN's by 0.28. Differences within a host missed by 0.14 eV, which is 90% of their mean size, though those over 0.2 eV had the right sign in 93% of pairs. The only three in oxides (Ga₂O₃ and ZnO) were all about 0.4 eV too shallow (34 to 71% of their depth). HSE06's gaps of GaN and AlN are 8% too narrow, and the other hybrids' 5 to 16% too wide. Oxides' gaps may be further off.", "relaxation_energies": "Missed. 20 were too large by 0.17 eV on average (53% of the measured mean), as an offset and not a factor, and the other hybrids' were larger still. In GaN about 0.07 eV of that comes from how the measured ones are defined. Changes within a host were good to 28%, and those over 0.1 eV had the right sign in 96% of pairs. Ten phonon energies were 37% too low, largely as they leave out the ions beyond the cell.", "light": "Missed. All 16 energies were too low, by 0.45 eV on average (17%; DD-r²SCAN's missed by 12% and HISS's by 11%) and by up to 1.3 in ZnO, though changes over 0.2 eV within a host all had the right sign. Ten widths in GaN were within 11% on average, but their order was unreliable.", "cross_sections": "Missed badly. 30 of 44 got a value. The 16 that release under three times their relaxation energy were off by a median factor of 10, and by up to 10⁵. The other 14 were off by a median factor of about 6,000, and by up to 10¹⁰ or more, nearly all too low, as were all 7 at attractive centres.", "barriers": "Missed. The cross-sections' own had a value for only 11, which missed by 0.02 eV on average, or as much as their size. Of the 16 classical barriers on the curves, 8 were under 0.1 eV, and the rest were 0.12 to 2.3 eV. So a high barrier or a small cross-section here doesn't show that the real capture is slow."}, "known_error": "A random sample, of 69 levels of 25 defects, was repeated in HSE06 in a cell about twice as large, at one k-point. In gaps over 2 eV the levels moved by 0.3% of the gap on average, the relaxation energies by 1.5% of their mean and the barriers by 5% of theirs. In narrower gaps those were 1.3%, 7% and 27%, the last mostly in a few cases. Cross-sections typically moved under twofold, but at worst by over 10⁵ (in Ge). By the later, fuller set of those repeats, about one in nine distances between the minima, and one in seven Huang–Rhys factors, moved by 10% or more. Searching 26 crossings in all coordinates changed their barriers by about 20% of their mean, and lowered 5 by over 0.1 eV. In a small cell, VASP's HSE06 repeated 172 sums of the two relaxation energies to 0.3% of their mean in the wider gaps, and to 0.5% in the narrower. In one more it ended in another electronic state, and was 55% higher. A barrier that rests on an extended curve is rough. Searching 61 defects again, with three times the random moves, found a lower state at 7 of their 183 stable charges (4%).", "definitions": "Q is the mass-weighted distance along the straight line from the higher charge's minimum (x = 0) to the lower's (x = 1). A charge's relaxation energy is its energy at the other's structure above its own minimum. Its phonon energy is from the cell's curvature along Q about that minimum, and its Huang–Rhys factor counts the phonons in its relaxation. A barrier on the curves is the least classical energy at which the two states meet, with the carrier at its band's edge. Tunnelling or a crossing off the line can make a real activation energy far lower, and a repulsive centre's field adds to it. Marcus's is (released − λ)²/4λ, for the mean relaxation energy λ, where the two are within twofold. A capture is inverted if it releases more than the final charge's relaxation energy. Light's energies are vertical ones, between the level and that band's edge. They're given where they lie in the gap and both charges keep the carrier on the defect, and don't show that it glows. A width is at half height, for a Gaussian. It takes one vibration along the line for all those in the cell, and so is narrower than they would give wherever soft and stiff ones both take part. A cross-section is for direct capture by many phonons alone, into one final structure, and is the coefficient over √(3kT/m), with the density-of-states mass. It leaves out capture through excited or hydrogen-like states, other vibrations, Auger capture and light, so a real one can be far larger. The carrier is taken to be in its band, though many oxides trap holes by themselves. A host's atom between the sites, with an empty site beside it, has sometimes just swung aside by about 1 Å, with its bonds whole. A small v is a vacancy.", "band_gap_eV": {"HSE06": 8.11, "DD-r²SCAN": 10.15, "HISS": 9.45, "r²SCAN": 7.15}, "level_above_valence_band_eV": {"HSE06": 5.98, "DD-r²SCAN": 6.98, "HISS": 6.59, "r²SCAN": 5.2}, "distance_between_the_minima_u½Å": {"HSE06": 2.49, "DD-r²SCAN": 2.47, "HISS": 2.41, "r²SCAN": 2.64}, "longest_move_of_an_atom_Å": {"HSE06": 0.23, "DD-r²SCAN": 0.22, "HISS": 0.22, "r²SCAN": 0.24}, "part_of_each_relaxation_energy_from_ions_beyond_the_cell_eV": 0.39, "states": [{"charge": 1, "net_spin_μB": 0, "structure_in_HSE06": "One Zr lies on a 6-fold site of Al, with 6 O at 1.99 to 2.11 Å. One Y lies 0.41 Å from a 6-fold site of Al, with 9 O at 2.05 to 3.00 Å. Those two atoms are 3.12 Å apart.", "relaxation_energy_eV": {"HSE06": 1.36, "DD-r²SCAN": 1.42, "HISS": 1.41, "r²SCAN": 1.36}, "phonon_energy_meV": {"HSE06": 36, "DD-r²SCAN": 37, "HISS": 38, "r²SCAN": 34}, "Huang_Rhys_factor": {"HSE06": 31.0, "DD-r²SCAN": 31.0, "HISS": 30.0, "r²SCAN": 32.0}}, {"charge": 0, "net_spin_μB": 1, "structure_in_HSE06": "One Zr lies on a 6-fold site of Al, with 6 O at 2.05 to 2.16 Å. One Y lies on a 6-fold site of Al, with 6 O at 2.08 to 2.28 Å. Those two atoms are 2.86 Å apart.", "relaxation_energy_eV": {"HSE06": 1.29, "DD-r²SCAN": 1.34, "HISS": 1.34, "r²SCAN": 1.28}, "phonon_energy_meV": {"HSE06": 36, "DD-r²SCAN": 37, "HISS": 38, "r²SCAN": 35}, "Huang_Rhys_factor": {"HSE06": 28.0, "DD-r²SCAN": 29.0, "HISS": 28.0, "r²SCAN": 29.0}}], "electron_capture": {"reaction": "Y_Al–Zr_Al(+1) + e⁻ → Y_Al–Zr_Al(0)", "centre": "attractive", "energy_released_eV": {"HSE06": 2.13, "DD-r²SCAN": 3.17, "HISS": 2.86, "r²SCAN": 1.95}, "Marcus's_barrier_eV": {"HSE06": 0.12, "DD-r²SCAN": 0.58, "HISS": 0.4, "r²SCAN": 0.07}, "emitted_light_eV": {"HSE06": 0.84, "DD-r²SCAN": 1.83, "HISS": 1.51, "r²SCAN": 0.66}, "its_width_at_0_K_eV": {"HSE06": 0.63, "DD-r²SCAN": 0.64, "HISS": 0.64}, "absorbed_light_that_frees_the_carrier_eV": {"HSE06": 3.5, "DD-r²SCAN": 4.58, "HISS": 4.26, "r²SCAN": 3.31}, "doubts_on_the_cross_section": "With the coupling at Y_Al–Zr_Al(+1) instead, HSE06 gives 1.3e-16 cm². An attractive centre often captures much faster through its hydrogen-like states.", "direct_multiphonon_cross_section_at_300_K_cm²": {"HSE06": 3.7e-15, "DD-r²SCAN": 2.3e-19, "HISS": 8.8e-18, "r²SCAN": 1.2e-14}, "its_range_among_the_hybrids_in_decades": 4.2, "in_HSE06": {"coupling_eV_per_u½Å": 0.036, "coupling_taken_at": "Y_Al–Zr_Al(0)", "Sommerfeld_factor_at_300_K": 10.0, "coefficient_at_300_K_cm³_per_s": 7e-08, "cross_section_cm²": {"150 K": 4.5e-15, "450 K": 4.2e-15}, "its_activation_energy_near_300_K_eV": 0.0}}, "hole_capture": {"reaction": "Y_Al–Zr_Al(0) + h⁺ → Y_Al–Zr_Al(+1)", "centre": "neutral", "energy_released_eV": {"HSE06": 5.98, "DD-r²SCAN": 6.98, "HISS": 6.59, "r²SCAN": 5.2}, "barrier_on_the_curves_eV": {"HSE06": "over 2.5", "DD-r²SCAN": "over 2.5", "HISS": "over 2.5", "r²SCAN": "over 2.5"}, "Marcus's_barrier_eV": {"HSE06": "over 2.5", "DD-r²SCAN": "over 2.5", "HISS": "over 2.5", "r²SCAN": "over 2.5"}, "emitted_light_eV": {"HSE06": 4.62, "DD-r²SCAN": 5.56, "HISS": 5.18, "r²SCAN": 3.84}, "its_width_at_0_K_eV": {"HSE06": 0.66, "DD-r²SCAN": 0.67, "HISS": 0.67, "r²SCAN": 0.65}, "absorbed_light_that_frees_the_carrier_eV": {"HSE06": 7.28, "DD-r²SCAN": 8.32, "HISS": 7.93, "r²SCAN": 6.49}, "doubts_on_the_cross_section": "In HSE06 the capture releases over three times its relaxation energy, where one vibration gives far too little, and other routes usually take over.", "direct_multiphonon_cross_section_at_300_K_cm²": {"HSE06": "under 1e-24", "DD-r²SCAN": "under 1e-24", "HISS": "under 1e-24", "r²SCAN": "under 1e-24"}, "in_HSE06": {"coupling_eV_per_u½Å": 0.029, "coupling_taken_at": "Y_Al–Zr_Al(+1)", "Sommerfeld_factor_at_300_K": 1.0}}, "agreement_between_methods": {"the_level_lies": {"in the gap's upper half": "HSE06, DD-r²SCAN, HISS and r²SCAN"}, "the_lower_barrier_on_the_curves_is": {"the electron's": "HSE06, DD-r²SCAN, HISS and r²SCAN"}, "the_electron's_capture_is": {"inverted": "HSE06, DD-r²SCAN, HISS and r²SCAN"}, "the_hole's_capture_is": {"inverted": "HSE06, DD-r²SCAN, HISS and r²SCAN"}, "range_of_λ_among_the_hybrids_as_percent_of_its_mean": 4}, "atoms_in_HSE06": {"orbital_that_takes_the_carrier": "By Löwdin's projections at x = 0.5 and one k-point, which can make like atoms differ, it has 71% on Zr1 (mostly d) and 8% on Y1 (mostly d), and 1% on the half of the atoms that is furthest from the defect.", "bonds_and_near_distances_that_change_most_Å_from_+1_to_0": ["O11–Y1 2.998 → 3.238", "O10–Y1 2.998 → 3.237", "O12–Y1 2.998 → 3.238", "O8–Y1 2.343 → 2.277", "O7–Y1 2.343 → 2.277", "O9–Y1 2.343 → 2.277"], "columns": "atom | place at x = 0, in Å from the defect's middle | move to x = 1, in Å | moments at x = 0 and 1, in μB | Bader charges likewise", "nearest_atoms": ["Zr1 | 0.00 0.00 -1.56 | 0.00 0.00 0.04 | 0.00 0.60 | 2.71 2.24", "Y1 | 0.00 0.00 1.56 | 0.00 0.00 -0.23 | 0.00 0.12 | 2.21 2.13", "O1 | 1.81 0.11 -2.38 | 0.05 0.02 0.01 | 0.00 0.02 | -1.60 -1.64", "O2 | -1.00 1.52 -2.38 | -0.04 0.03 0.01 | 0.00 0.02 | -1.60 -1.64", "O3 | -0.81 -1.62 -2.38 | -0.01 -0.06 0.01 | 0.00 0.02 | -1.60 -1.64", "O4 | -0.90 1.78 2.03 | 0.03 -0.03 0.02 | 0.00 0.00 | -1.65 -1.66", "O5 | 1.99 -0.11 2.03 | -0.04 -0.01 0.02 | 0.00 0.00 | -1.65 -1.66", "O6 | -1.09 -1.67 2.03 | 0.01 0.04 0.02 | 0.00 0.00 | -1.65 -1.66", "O7 | 0.79 -1.37 -0.17 | 0.07 -0.09 -0.02 | 0.00 0.03 | -1.58 -1.61", "O8 | -1.58 0.01 -0.17 | -0.11 -0.01 -0.02 | 0.00 0.03 | -1.58 -1.61", "O9 | 0.80 1.37 -0.17 | 0.04 0.10 -0.02 | 0.00 0.03 | -1.58 -1.61", "O10 | 0.90 1.35 4.08 | 0.01 0.01 0.04 | 0.00 0.00 | -1.72 -1.73", "O11 | -1.62 0.10 4.08 | -0.02 0.01 0.04 | 0.00 0.00 | -1.72 -1.73", "O12 | 0.72 -1.45 4.08 | 0.00 -0.02 0.04 | 0.00 0.00 | -1.72 -1.73"]}, "curves_in_HSE06": {"columns": "x | Q in u½Å | the cell's energy in eV above its own minimum, of Y_Al–Zr_Al(+1) | of Y_Al–Zr_Al(0). Brackets mark a point that the curve leaves out, as one charge's electrons are changing their state there or before it, and a dash one that wasn't obtained.", "points": ["-1.66 | -4.13 | 2.610 | –", "-1.22 | -3.04 | 1.404 | –", "-0.80 | -1.99 | 0.599 | (2.622)", "-0.38 | -0.96 | 0.139 | 1.668", "0.00 | 0.00 | 0.000 | 0.900", "0.25 | 0.62 | 0.060 | 0.517", "0.50 | 1.25 | 0.240 | 0.235", "0.75 | 1.87 | 0.542 | 0.060", "1.00 | 2.49 | 0.970 | 0.000", "1.38 | 3.45 | 1.874 | 0.151", "1.76 | 4.39 | 3.055 | 0.614", "2.13 | 5.32 | 4.516 | 1.415", "2.51 | 6.26 | 6.298 | 2.617"]}, "host_crystal": {"primitive_cell_Å": ["-4.7596 0.0000 0.0000", "2.3798 -4.1219 0.0000", "-2.3798 1.3740 4.3321"], "supercell_matrix": [[-2, -3, -1], [0, 2, -1], [3, 0, -1]], "nearest_image_Å": 12.7, "means_over_directions_in_r²SCAN": {"optical_permittivity": 3.1, "static_permittivity": 10.1, "mean_longitudinal_optical_phonon_meV": 108}, "masses_of_one_band_and_valley_in_HSE06": {"electron": {"density_of_states": 0.38, "harmonic_mean": 0.38}, "hole": {"density_of_states": 2.1, "harmonic_mean": 0.9}}}, "run_times": ["HSE06 relaxation and search for lower electronic states in our DFT code, 3 runs (190 atoms): 21 to 26 s each on one H100.", "HSE06 in our DFT code: both charges' relaxations, the points of both curves, and the searches for lower electronic states (190 atoms): 191 s on one H100.", "HSE06 relaxation of the perfect supercell, and band edges in the primitive cell, in our DFT code (190 atoms): 22 s on one H200.", "HSE06 electron–phonon couplings with the band edges in our DFT code (190 atoms): 112 s on one H100.", "DD-r²SCAN in our DFT code: both charges' relaxations, the points of both curves, and the searches for lower electronic states (190 atoms): 275 s on one H100.", "DD-r²SCAN relaxation of the perfect supercell, and band edges in the primitive cell, in our DFT code (190 atoms): 14 s on one H200.", "HISS in our DFT code: both charges' relaxations, the points of both curves, and the searches for lower electronic states (190 atoms): 319 s on one H100.", "HISS relaxation of the perfect supercell, and band edges in the primitive cell, in our DFT code (190 atoms): 28 s on one H200.", "r²SCAN in our DFT code: both charges' relaxations, the points of both curves, and the searches for lower electronic states (190 atoms): 618 s on 32 vCPUs (Intel Xeon 6975P-C).", "r²SCAN relaxation of the perfect supercell, and band edges in the primitive cell, in our DFT code (190 atoms): 12 s on 32 vCPUs (AMD EPYC)."]}